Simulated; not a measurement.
{"step": "CH3CH2CHC* → CH3CHCHC* + H*", "face": "CoSi₂(110)", "about": "Part of a network of reactions for the thermal atomic layer deposition of CoSi2 on itself. The slab was cut from the crystal at rev-vdW-DF2's lattice (a = 5.349 Å), and is 7.6 Å thick, with its lowest 60% of atoms held and Co and Si outermost. In rev-vdW-DF2 its surface energy is 16% above that of the lowest face that was tried, (111), at chemical potentials midway between those of the film's equilibria with its two neighbouring solids. In rev-vdW-DF2's tests of this slab with Cl, CO and an adatom, a finer k-mesh than the energies' moved an energy of adsorption by up to 0.03 eV (1.8%), a wider cell (where the site was the same) by 0.02 eV (1.3%), and more held layers by 0.03 eV (1.8%), where the percentages are of those energies' mean size.", "method": "Plane-wave PAW DFT in our DFT code. rev-vdW-DF2 made the structures and vibrations, from starts that learned potentials proposed, and r²SCAN+rVV10, optB88-vdW and RPBE are single points on those structures. optB88-vdW is close kin to rev-vdW-DF2, so their agreement shows little, and RPBE has no dispersion, so it binds large fragments too weakly. A star marks what is adsorbed. Each fragment is alone in its cell on a clean face, where a film that grows is crowded and rough. Energies are electronic, with no zero-point energy unless they say so. The slab is Co30Si60, with its lowest 54 atoms held, in a cell of 1.21 nm² by 25 Å, with a dipole correction. Its k-mesh is 2×2 shifted for structures and 3×3 shifted for energies, which are extrapolated from a Gaussian smearing of 0.2 eV. Each energy had a search for lower electronic states. rev-vdW-DF2's also tested for a magnet, and the other methods have spin only where it found one. Wavenumbers are with the slab held still, so by the reduced mass the stretch of a bond to one of its atoms is too low, by up to about half where that atom is much the lighter. Reactants and products are each at their lowest found, and apart, from runs that aren't among those timed here. Atoms count as bonded within 1.22 times the sum of their covalent radii plus 0.1 Å, and hollows of different stacking aren't told apart.", "search": "The learned potential PET-MAD began 18 scans and 40 guesses with the bonds half made, and refined the lowest, which it also tried at 24 other places. Another learned potential climbed from 32 copies of the lowest tops. DFT tried 3 of the lowest paths, and a lower one may exist. Moves between sites and conformers are taken to be faster than the step. One calculator jumped between all these structures, which is the likely cause of any warning on its trajectory's energy.", "known_errors": ["Against 15 barriers of small molecules on Ru, Rh, Ir and NiAl, derived from measurements (three are those of functionals that match molecular beams, one of them RPBE), the mean absolute error was 0.41 eV (46% of the mean size) in rev-vdW-DF2, 0.50 (55%) in r²SCAN+rVV10, 0.35 (39%) in optB88-vdW and 0.16 (18%) in RPBE. On average rev-vdW-DF2 put the 7 from the gas 0.56 eV (77%) too low, the 5 splittings on the surface 0.29 eV (31%) too low and the 3 recombinations 0.28 eV (22%) too high. In rev-vdW-DF2, 29 differences between them of over 0.2 eV (0.87 on average) were 58% off, and 86% had the right sign. So rev-vdW-DF2 missed our pass mark (0.2 eV and 25%, with differences under 50% off and 85% right in sign). RPBE met it. Trends between faces are barely tested. No measured case had a halogen, a precursor or a large ligand, or was on Mo or a silicide.", "A random 162 steps were searched again on PET-MAD alone, about three times as hard and from another seed. In rev-vdW-DF2 its top was over 0.1 eV lower (about 14% of a typical barrier) in 24, and that much higher in 11. Only 10 of the lower ones were converged saddles that lead to the products, and those were at most 0.5 eV lower.", "As a test of the program alone, VASP made r²SCAN+rVV10 single points on the same structures for 1099 steps of smaller fragments without spin. Its barriers differed from our DFT code's by a mean 0.004 eV (0.6% of their mean size), and by at most 0.03."], "outcome": "The top is a saddle that was converged on DFT's forces, with a negative curvature along its mode. DFT relaxations from its two sides gave the structures before and after it. Those could stop at 0.05 eV/Å, so either may be a shelf and no true minimum.", "top_above_the_reactants_eV": {"rev-vdW-DF2": 0.9, "r²SCAN+rVV10": 0.68, "optB88-vdW": 1.13, "RPBE": 1.25, "range": "0.57 eV, 58% of their mean size (0.45 eV without RPBE)"}, "reaction_energy_eV": {"rev-vdW-DF2": 0.2, "r²SCAN+rVV10": -0.16, "optB88-vdW": 0.43, "RPBE": 0.62, "range": "0.78 eV, 221% of their mean size (0.59 eV without RPBE)", "signs": "differ"}, "rates": {"about": "By transition-state theory, at kT/h over the highest in free energy of the top and the two sides, with no tunnelling, diffusion or count of equivalent paths. Where two fragments meet, a constant is per site, and is to be multiplied by both coverages. The adsorbate's atoms vibrate harmonically on a rigid slab, with imaginary modes and those under 50 cm⁻¹ raised to that, which understates the entropy of what is loosely bound.", "°C": [200, 300, 400], "forward": {"rev-vdW-DF2_zero_point_change_to_the_top_eV": -0.16, "rev-vdW-DF2_prefactor_over_the_top_at_300_°C_per_s": "6.3e+11", "log10_rate_constant_per_s": {"rev-vdW-DF2": [3.9, 5.3, 6.3], "r²SCAN+rVV10": [6.2, 7.2, 7.9], "optB88-vdW": [1.4, 3.2, 4.5], "RPBE": [0.1, 2.2, 3.6], "range": [6.1, 5.0, 4.3], "range_without_RPBE": [4.8, 4.0, 3.4]}}, "backward": {"rev-vdW-DF2_zero_point_change_to_the_top_eV": -0.03, "rev-vdW-DF2_prefactor_over_the_top_at_300_°C_per_s": "6.2e+12", "log10_rate_constant_per_s": {"rev-vdW-DF2": [5.6, 6.9, 7.8], "r²SCAN+rVV10": [4.2, 5.7, 6.8], "optB88-vdW": [5.5, 6.8, 7.8], "RPBE": [6.3, 7.5, 8.3], "range": [2.1, 1.8, 1.5], "range_without_RPBE": [1.4, 1.2, 1.0]}}}, "in_rev-vdW-DF2": {"apart": {"CH3CH2CHC*": "C to 2 Si", "CH3CHCHC*": "C to 2 Co and 2 Si; C to 1 Co (×2)", "H*": "H to 1 Co and 1 Si"}, "along_the_path": {"before": {"eV_against_the_top_on_the_structures_mesh": -0.74, "parting_C4–H5_Å": 1.1, "bonded": "C to 2 Co and 2 Si; C to 1 Co"}, "top": {"eV_against_the_top_on_the_structures_mesh": 0.0, "parting_C4–H5_Å": 1.55, "bonded": "C to 2 Co and 2 Si; C to 1 Co (×2); H to 1 Co and 1 Si"}, "after": {"eV_against_the_top_on_the_structures_mesh": -0.47, "parting_C4–H5_Å": 3.85, "bonded": "C to 2 Co and 2 Si; H to 1 Co and 1 Si"}}, "at_the_top": {"bonds_to_the_slab_Å": {"C1–Si(s)": [1.86, 1.95], "C1–Co(s)": [1.99, 2.07], "C2–Co(s)": [2.06], "C4–Co(s)": [2.26], "H5–Co(s)": [1.63], "H5–Si(s)": [1.78]}, "own_bonds_Å": {"C1–C2": 1.45, "C2–C4": 1.43, "C4–C7": 1.5}, "bader_charge_e": -1.65, "bader_charges_e": {"C1": -1.49, "C2": -0.07, "C4": -0.07, "C7": 0.03}, "work_function_eV": {"clean": 5.09, "with_it": 4.37}, "d_band_centre_of_the_bonded_atoms_when_clean_eV": -1.17, "largest_move_of_a_slab_atom_Å": 0.34, "wavenumbers_cm-1": "592i 76 125 164 246 282 372 404 469 525 625 651 845 913 996 1086 1125 1162 1200 1265 1364 1393 1423 1437 1470 2942 2965 2998 3022 3025", "structure_Å": "C1 0.00 0.00 1.00; C2 -0.05 0.97 2.06; H3 0.88 1.32 2.54; C4 -1.29 1.57 2.44; H5 -1.93 2.22 1.19; H6 -2.16 0.91 2.42; C7 -1.33 2.69 3.45; H8 -0.41 3.29 3.42; H9 -2.18 3.35 3.27; H10 -1.44 2.27 4.46; Co(s) 0.66 -1.62 0.05; Co(s) -0.63 1.84 0.29; Si(s) 1.54 0.58 -0.04; Si(s) -1.50 -0.55 0.03; Si(s) -2.60 3.34 -0.03"}}, "run_times": ["a search for a fragment's poses with the learned potential PET-MAD (100 atoms): 834 s on 16 vCPUs (AMD EPYC).", "a search for a step's saddles with the learned potential PET-MAD (100 atoms): 1,961 s on 16 vCPUs (Intel Xeon).", "rev-vdW-DF2 search for a saddle and its ends in our DFT code, with the learned potential PET-MAD choosing the steps (100 atoms): 836 s on 16 vCPUs (AMD EPYC).", "rev-vdW-DF2 relaxation of a slab in our DFT code (90 atoms): 25 s on 16 vCPUs (AMD EPYC).", "rev-vdW-DF2 single point on a slab in our DFT code, with a search for lower electronic states, 3 runs (90 to 100 atoms): 59 to 576 s each on 16 vCPUs (AMD EPYC, Intel Xeon).", "r²SCAN+rVV10 single point on a slab in our DFT code, with a search for lower electronic states, 2 runs (90 to 100 atoms): 132 to 227 s each on 16 vCPUs (AMD EPYC, Intel Xeon).", "optB88-vdW single point on a slab in our DFT code, with a search for lower electronic states, 2 runs (90 to 100 atoms): 68 to 154 s each on 16 vCPUs (AMD EPYC, Intel Xeon).", "RPBE single point on a slab in our DFT code, with a search for lower electronic states, 2 runs (90 to 100 atoms): 38 to 44 s each on 16 vCPUs (AMD EPYC).", "searches for saddles and their ends with a learned potential, and not DFT (100 atoms): 24 s on one shared H100.", "rev-vdW-DF2 force constants of an adsorbate by finite differences in our DFT code, 2 runs (100 atoms): 813 to 870 s each on 16 vCPUs (Intel Xeon)."]}